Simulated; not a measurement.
{"formula": "BiSb5", "space_group": "Cc", "property": "band gap", "method": {"name": "HSE06, without phonons or spin–orbit coupling, but for the values that name the coupling", "program": "dft", "known_error": "In our tests HSE06 closed several narrow gaps, of up to 0.3 eV, and an optical one of 0.75 eV. A zero can also be false where the real crystal has a lower symmetry."}, "structure": {"cell": {"a": 7.557, "b": 13.08, "c": 8.08, "beta": 108.14}, "sites": [["Bi", "4a", 0, 0.0821, 0], ["Sb", "4a", 0.0011, 0.2491, 0.5051], ["Sb", "4a", 0.0023, 0.4166, 0.0048], ["Sb", "4a", 0.2261, 0.4161, 0.701], ["Sb", "4a", 0.2363, 0.2527, 0.2012], ["Sb", "4a", 0.2395, 0.087, 0.703]], "relaxed_in": "r²SCAN+rVV10", "starting_structure": "a guess, made by putting other elements into another crystal's structure, and relaxing or resizing it with learned potentials"}, "values": {"band_gap_eV": 0.0, "band_gap_with_spin_orbit_eV": 0.0}, "ground_state": {"method": "r²SCAN+rVV10", "program": "dft", "energy_above_hull_meV_per_atom": 5, "band_gap_eV": 0.0, "band_gap_with_spin_orbit_eV": 0.0, "magnetic_order": "none"}, "notes_on_the_results": {"notes": ["The valence and conduction bands overlap, by at least 0.28 eV.", "When HSE06 is made self-consistent with spin–orbit coupling, any gap is still under 0.05 eV."]}, "run_times": {"this_property": ["HSE06 single point with band energies (12 atoms, 36 k-points, bands at 7 k-points): 46 s on 16 vCPUs (AMD EPYC).", "HSE06+SOC single point with band energies (12 atoms, 36 k-points, bands at 2 k-points): 4.6 min on 32 vCPUs (AMD EPYC).", "Together these used 2.7 vCPU-hours."]}}